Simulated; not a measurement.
{"formula": "CrSe2", "space_group": "P6_3/mmc", "property": "altermagnetism and spin splitting", "method": {"name": "r²SCAN+rVV10", "program": "dft", "known_error": "Its classing of a given order agreed with a second analysis for all 137 antiferromagnets in our tests, so it is as sure as the calculated order and structure."}, "notes": ["These values belong to the calculated collinear order, which may well not be the real one, and another order would have others.", "The remaining notes are on the crystal's structure and ground state.", "Without a U, the gap in r²SCAN+rVV10 of a compound with moments on an open d shell can be several times too narrow.", "r²SCAN+rVV10 can choose the wrong magnetic order, or give one to a crystal that really has none."], "caution": "The crystal's structure or ground state is in some doubt; see the notes after the results.", "values": {"is_altermagnet": false, "largest_spin_moment_within_a_sphere_μB": 2.17}, "structure": {"cell": {"a": 3.304, "c": 12.893}, "sites": [["Cr", "2b", 0, 0, 0.25], ["Se", "4f", "1/3", "2/3", 0.1284]], "relaxed_in": "r²SCAN+rVV10", "starting_structure": "a calculated one from the Alexandria database"}, "ground_state": {"method": "r²SCAN+rVV10", "program": "dft", "energy_above_hull_meV_per_atom": 153, "magnetic_order": "antiferromagnetic"}, "notes_on_the_results": {"notes": ["In the calculated order, spins are opposed in 2/3 of the Cr–Cr pairs at 3.30 Å. The real crystal's pattern can be another.", "It isn't an altermagnet, since a translation takes one spin's atoms to the other's, which makes the two spins' bands the same at every k-point. None of the orders that were searched is one.", "The remaining notes are on the crystal's structure and ground state.", "Another structure of this formula, one from the Materials Project in space group P-3m1, lies 110 meV per atom below the crystal.", "A non-collinear magnetic order, of which none was calculated, is likely to be lower.", "In its magnetic order, a distortion strains the crystal by up to 0.8% and shifts atoms by up to 0.01 Å, which is averaged out in the structure that is given."]}}